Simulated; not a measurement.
{"formula": "CsPbGaSe3", "space_group": "Cmcm", "property": "electric field gradients and quadrupole couplings", "method": {"name": "r²SCAN+rVV10", "program": "dft", "known_error": "In our tests on 74 crystals, 83 quadrupole couplings of various elements lay typically 10% from the measured ones, and within 25% four times in five, though small ones can be far off."}, "notes": ["The gradients are for atoms at rest. Vzz is the tensor's principal value of largest size. A coupling is the size of eQVzz/h, for the isotope's tabulated quadrupole moment Q (Stone, IAEA, INDC(NDS)-0833, 2021). A site's number counts its element's sites in the structure's order.", "Spin–orbit coupling is left out, which can move the gradients at and beside Pb. In our tests it moved some heavy elements' by next to nothing, and Bi's in Bi₂Se₃ by over half.", "We haven't compared a gradient at Pb with measurement, so the known error doesn't cover it."], "caution": "The crystal's structure or ground state is in some doubt; see the notes after the results.", "values": {"sites": {"Cs": {"Vzz_1e21_V_per_m2": 4.4, "asymmetry": 0.72, "isotope": "133Cs", "quadrupole_coupling_size_MHz": 0.365, "highest_NQR_line_MHz": 0.074}, "Pb": {"Vzz_1e21_V_per_m2": 10.8, "asymmetry": 0.1}, "Ga": {"Vzz_1e21_V_per_m2": -8.56, "asymmetry": 0.34, "Vzz_axis": "along c", "isotope": "69Ga", "quadrupole_coupling_size_MHz": 35.4, "highest_NQR_line_MHz": 18.0}, "Se1": {"Vzz_1e21_V_per_m2": 15.3, "asymmetry": 0.12}, "Se2": {"Vzz_1e21_V_per_m2": 21.3, "asymmetry": 0.34}}}, "structure": {"cell": {"a": 4.176, "b": 15.897, "c": 11.739}, "sites": [["Cs", "4c", 0, 0.2683, 0.25], ["Pb", "4a", 0, 0, 0], ["Ga", "4c", 0, 0.5519, 0.25], ["Se", "4c", 0, 0.9557, 0.25], ["Se", "8f", 0, 0.3716, 0.5771]], "relaxed_in": "r²SCAN+rVV10", "starting_structure": "a calculated one from the Open Quantum Materials Database"}, "ground_state": {"method": "r²SCAN+rVV10", "program": "dft", "energy_above_hull_meV_per_atom": 73, "magnetic_order": "none"}, "notes_on_the_results": {"notes": ["By Löwdin's projections, Ga's p orbital along the axis of Vzz holds 0.62 electrons, and the two across it 0.55 each on average. These counts move charge from anions to cations, so they compare only between sites with like neighbours, and to about 0.03 electron. In our tests an imbalance of under 0.2 electron followed the gradient poorly.", "The remaining notes are on the crystal's structure and ground state.", "Spin–orbit coupling narrows the gap in r²SCAN+rVV10 little, if at all. In our tests on such compounds of Pb, Bi or Po, that gap was typically 20 to 30% narrower than HSE06's, which may itself be too wide."]}, "run_times": {"this_property": ["r²SCAN+rVV10 single point with electric field gradients (12 atoms, 120 k-points): 37 s on 4 vCPUs (Intel Xeon).", "r²SCAN+rVV10 single point (12 atoms, 120 k-points): 55 s on 4 vCPUs (Intel Xeon).", "Together these used 6.1 vCPU-minutes."]}}